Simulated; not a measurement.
{"formula": "Ti2Ge", "space_group": "I4/mmm", "property": "relaxed structure and formation energy", "method": {"name": "r²SCAN", "program": "dft", "known_error": "On alloys and other crystals with few anions or none in our tests, it missed measured formation enthalpies by 0.05 eV per atom and volumes by 1.5% on average. Its competing phases and elements may have used one too. Put on one zero, their energies agreed within 0.13 meV per atom in nine of ten, but about one magnetic run in fifty ended in another state."}, "notes": ["A learned potential took the relaxation's first steps, and DFT finished it. No distortion of lower symmetry was looked for, except any that an order of spins or orbitals brings, so the crystal may be unstable against one.", "The hull is built from a list of measured and predicted phases of these elements, in the same method. Most of those were relaxed by a learned potential and then loosely by DFT, which in a few left the potential's cell as it was.", "In our tests the cohesive energies of 22 transition metals missed by 0.4 eV per atom on average, and a compound carries its elements' errors in proportion.", "The states at the Fermi level are averaged over about 0.1 eV.", "A label such as Ti1 counts that element's sites, in the structure's order.", "The formation energy is relative to ω-Ti (lower in r²SCAN than its usual form) and diamond Ge.", "r²SCAN can give a metal moments that are too large, or that the real one lacks, and can choose the wrong order."], "caution": "Some of these results are doubtful; see the notes after them.", "values": {"formation_energy_eV_per_atom": -0.647, "energy_above_hull_meV_per_atom": 24, "cohesive_energy_eV_per_atom": 5.06, "band_gap_eV": 0.0, "states_at_fermi_level_per_eV_per_atom": 0.68, "unenhanced_sommerfeld_coefficient_mJ_per_K2_per_mol_of_atoms": 1.6, "density_g_per_cm3": 5.72, "volume_Å3_per_atom": 16.28, "magnetic_order": "antiferromagnetic", "kind_of_order_is_decided_in_this_method": true, "net_moment_μB_per_formula_unit": 0.0, "dimensions_of_bonding": 3, "is_polar": false, "nearest_neighbours_Å": {"Ti–Ti": 2.61, "Ti–Ge": 2.63}, "neighbours": {"Ti1": "8 Ti (4 at 2.61 and 4 at 3.14 Å) and 4 Ge at 2.71 Å [distorted cuboctahedron]", "Ti2": "5 Ge (1 at 2.63 and 4 at 2.67 Å) and 8 Ti (4 at 3.14 and 4 at 3.33 Å)", "Ge": "9 Ti (1 at 2.63, 4 at 2.67 and 4 at 2.71 Å)"}, "shortest_distances_of_other_pairs_Å": {"Ge–Ge": 3.69}, "lowest_mixture_of_other_formulas": [{"formula": "Ti5Ge3", "space_group": "P6_3/mcm", "share_of_atoms": 0.889, "formation_energy_eV_per_atom": -0.75, "structure_is_from": "the Materials Project"}, {"formula": "Ti", "share_of_atoms": 0.111}], "energy_above_that_mixture_meV_per_atom": 19}, "structure": {"cell": {"a": 3.694, "c": 14.324}, "sites": [["Ti", "4c", 0, 0.5, 0], ["Ti", "4e", 0, 0, 0.1776], ["Ge", "4e", 0, 0, 0.3611]], "relaxed_in": "r²SCAN", "before_relaxation": {"source": "a calculated one from the Alexandria database", "space_group": "I4/mmm", "cell": {"a": 3.681, "c": 14.445}, "sites": [["Ti", "4c", 0, 0.5, 0], ["Ti", "4e", 0, 0, 0.1786], ["Ge", "4e", 0, 0, 0.3613]]}}, "notes_on_the_results": {"notes": ["The crystal lies 24 meV per atom above another structure of this formula, one from Alexandria in space group P-62m. That structure has a formation energy of −0.670 eV per atom and 16.2 Å³ per atom, and is listed with 9 atoms in its primitive cell. On its own mesh of k-points, that structure's gap is zero in r²SCAN.", "In its magnetic order, a distortion shifts atoms by up to 0.02 Å, which is averaged out in the structure that is given."]}, "run_times": {"relaxation_and_ground_state": ["The learned potential PET-MAD, first guess at the structure, which DFT may not use (6 atoms): 8 s on 4 vCPUs (AMD EPYC).", "r²SCAN single point, 10 runs: from 6 s (6 atoms, 400 k-points, light settings) to 24 s (6 atoms, 1,176 k-points, spin-polarised) on 4 vCPUs (AMD EPYC), summing to 2.4 min.", "r²SCAN single point, 7 runs (spin-polarised): from 12 s (12 atoms, 588 k-points) to 84 s (24 atoms, 294 k-points) on 16 vCPUs (AMD EPYC), summing to 4.7 min.", "r²SCAN relaxation, 4 runs (spin-polarised, 5 steps): from 10 s (6 atoms, 400 k-points) to 51 s (24 atoms, 96 k-points) on 16 vCPUs, summing to 2.2 min.", "r²SCAN single point, 2 runs (spin-polarised, light settings): 29 s (6 atoms, 400 k-points) and 50 s (12 atoms, 196 k-points) on 4 vCPUs (AMD EPYC).", "r²SCAN single point with band energies (24 atoms, 294 k-points, bands at 213 k-points, spin-polarised): 2.5 min on 16 vCPUs (AMD EPYC).", "Together these used 2.8 vCPU-hours."]}}